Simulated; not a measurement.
{"formula": "Ba3GaS4Cl", "space_group": "Pnma", "property": "lattice thermal conductivity", "of": {"temperature_K": 300}, "method": {"name": "the phonons' Boltzmann equation with three-phonon, four-phonon and isotope scattering, and wave-like tunnelling between branches, on forces from r²SCAN+rVV10", "program": "The DFT code, phono3py 4.13 and FourPhonon 1.3, with our own scripts for the force constants", "known_error": "In our test of r²SCAN near 300 K on 7 crystals with such strongly damped phonons, it was typically a factor of 1.4 from the measured value, and mostly too low."}, "notes": ["The conductivity is a mean over directions, for the perfect lattice as it is at 0 K, whether or not that survives to this temperature.", "The force constants were fitted to the forces in 40 randomly displaced supercells, with Born charges found by perturbation theory with r²SCAN.", "The strongest bonds set the cubic forces' share, which says little of a loosely held atom.", "The carriers' medians are weighted by the heat that each mode carries, and that of the free path needn't be the product of the other two. These medians follow whichever modes still carry the heat, so more scattering can raise them.", "Branches are counted from the lowest at each wavevector.", "The phonons' mesh has 125 wavevectors, and a listed mode's share of the heat is that of all its equivalent wavevectors together. The modes nearest Γ also stand for the longer waves that the mesh misses, so their shares, and those of the lowest frequencies, depend on the mesh.", "Tunnelling between branches is in the conductivity, and is left out of the shares of the heat and of the medians.", "An element's sites are numbered in the order in which the structure lists them.", "Wavevectors q are in the reciprocal axes of the conventional cell.", "The remaining notes are on the crystal's structure and ground state.", "The gap in r²SCAN+rVV10 is typically 20 to 30% too narrow, by our tests."], "caution": "Some of these results are doubtful; see the notes after them.", "structure": {"cell": {"a": 12.261, "b": 9.573, "c": 8.411}, "sites": [["Ba", "4c", 0.0186, 0.25, 0.0865], ["Ba", "8d", 0.1676, 0.0195, 0.5833], ["Ga", "4c", 0.3934, 0.25, 0.8104], ["S", "4c", 0.2119, 0.25, 0.8621], ["S", "4c", 0.4932, 0.25, 0.0366], ["S", "8d", 0.0736, 0.5478, 0.1873], ["Cl", "4c", 0.2685, 0.25, 0.3316]], "relaxed_in": "r²SCAN+rVV10", "starting_structure": "a measured one from the Crystallography Open Database"}, "values": {"conductivity_W_per_m_K": 0.81, "conductivity_by_axis_W_per_m_K": {"a": 0.75, "b": 0.9, "c": 0.78}, "isotopically_pure_conductivity_W_per_m_K": 0.82, "conductivity_in_100_nm_grains_W_per_m_K": 0.67, "conductivity_by_axis_within_one_100_nm_grain_W_per_m_K": {"a": 0.62, "b": 0.77, "c": 0.64}, "frequency_below_which_heat_is_carried_in_100_nm_grains_cm-1": {"50%": 36, "90%": 106}, "percent_of_heat_by_the_lowest_three_branches_in_100_nm_grains": 68, "lattice_thermal_diffusivity_mm2_per_s": 0.57, "isochoric_heat_capacity_MJ_per_m3_K": 1.42, "heat_carriers": {"median_free_path_nm": 19, "median_speed_km_per_s": 2.0, "median_lifetime_ps": 7.9, "percent_of_heat_capacity_that_carries_half_the_heat": 0.46}, "frequency_below_which_heat_is_carried_cm-1": {"50%": 31, "90%": 90}, "percent_of_heat_by_frequency_cm-1": {"0 to 20": 11, "20 to 40": 60, "40 to 60": 14, "60 to 80": 4, "80 to 100": 4, "100 to 120": 1, "120 to 140": 1, "140 to 160": 1, "160 to 180": 0, "over 180": 5}, "percent_of_heat_by_branch": {"1": 24, "2": 22, "3": 28, "4": 2, "5": 4, "6": 0, "7 to 108": 19}, "modes_that_carry_the_most_heat": [{"branch": 3, "at": "q = (0, 1/5, 0)", "equivalent_wavevectors": 2, "frequency_cm-1": 31, "speed_km_per_s": 4.2, "lifetime_ps": 16, "percent_of_heat": 6.1}, {"branch": 3, "at": "q = (1/5, 0, 0)", "equivalent_wavevectors": 2, "frequency_cm-1": 21, "speed_km_per_s": 3.9, "lifetime_ps": 24, "percent_of_heat": 5.2}, {"branch": 3, "at": "q = (0, 0, 1/5)", "equivalent_wavevectors": 2, "frequency_cm-1": 31, "speed_km_per_s": 3.7, "lifetime_ps": 16, "percent_of_heat": 5.2}, {"branch": 3, "at": "q = (1/5, 0, 1/5)", "equivalent_wavevectors": 4, "frequency_cm-1": 37, "speed_km_per_s": 3.5, "lifetime_ps": 10, "percent_of_heat": 4.6}, {"branch": 2, "at": "q = (0, 1/5, 1/5)", "equivalent_wavevectors": 4, "frequency_cm-1": 23, "speed_km_per_s": 2.0, "lifetime_ps": 20, "percent_of_heat": 3.1}, {"branch": 3, "at": "q = (1/5, 1/5, 0)", "equivalent_wavevectors": 4, "frequency_cm-1": 36, "speed_km_per_s": 3.8, "lifetime_ps": 5.9, "percent_of_heat": 2.8}, {"branch": 1, "at": "q = (1/5, 1/5, 0)", "equivalent_wavevectors": 4, "frequency_cm-1": 20, "speed_km_per_s": 2.2, "lifetime_ps": 17, "percent_of_heat": 2.8}, {"branch": 1, "at": "q = (0, 0, 1/5)", "equivalent_wavevectors": 2, "frequency_cm-1": 18, "speed_km_per_s": 2.1, "lifetime_ps": 24, "percent_of_heat": 2.7}], "heat_capacity_weighted_anharmonic_linewidth_percent_of_frequency": 4.0, "cubic_forces_at_classical_thermal_displacements_percent_of_harmonic": 20, "four_phonon_percent_of_heat_carrying_phonons_scattering": 9, "tunnelling_percent_of_conductivity": 25}, "ground_state": {"method": "r²SCAN+rVV10", "program": "dft", "energy_above_hull_meV_per_atom": 0, "magnetic_order": "none"}, "notes_on_the_results": {"notes": ["The conductivity would be 8% higher without four-phonon scattering, and unchanged in the relaxation-time approximation.", "Our own correction for the longest sound waves, which phono3py's mesh samples poorly, gives 15% of the conductivity.", "The grains' walls are taken to scatter every phonon. The conductivity in grains includes 0.20 W/(m K) of tunnelling, which was calculated again with the walls' scattering added to the modes' widths. The values by axis within one grain include tunnelling.", "Tunnelling isn't calculated again for the mean values without four-phonon scattering and with one isotope of each element, but is held at 0.20 W/(m K).", "By the fitted force constants, the lowest optical mode at Γ is 45 cm⁻¹, with 73% of its kinetic energy on Ba (68% on Ba2) and 21% on S; and the lowest mode of the waves that double the cell, at q = (1/2, 0, 0), is 28 cm⁻¹, moving the atoms mostly along b, with 67% of its kinetic energy on Ba (47% on Ba2 and 20% on Ba1) and 20% on S. Under 40 cm⁻¹ the fit can be off by tens of cm⁻¹, and can hide a weak instability. A mode can be low because its atoms are heavy, so these shares needn't show which atom is held most loosely.", "At 300 K its phonons are strongly damped. Heat then also shifts their frequencies, which is left out, and can change the value by a third or more.", "A separate calculation of its harmonic spectrum, by frozen waves, found no imaginary mode at its own wavevectors."]}, "run_times": {"this_property": ["Drawing of randomly displaced supercells: 3 s on 4 vCPUs (AMD EPYC).", "r²SCAN+rVV10 single point, 44 runs: from 8 s (108 atoms, 1 k-point) to 46 s (180 atoms, 2 k-points) on 16 vCPUs (AMD EPYC), summing to 17 min.", "r²SCAN DFPT permittivity and Born charges with their ground state (36 atoms, 12 k-points, further k-points of its own for the field's response): 44 s on 16 vCPUs (AMD EPYC).", "phono3py and FourPhonon, phonon Boltzmann transport with three-phonon scattering and randomly sampled four-phonon processes, after a fit of force constants to given forces (36 atoms, 125 three-phonon q-points): 5.3 min on 16 vCPUs (Intel Xeon).", "Together these used 6.0 vCPU-hours."]}}